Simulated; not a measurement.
{"formula": "VWAs4", "space_group": "Cm", "property": "electric field gradients and quadrupole couplings", "method": {"name": "r²SCAN", "program": "dft", "known_error": "In our tests on 74 crystals, none a known magnet or with a U, 83 quadrupole couplings lay typically 10% from the measured ones, but small ones can be far off, and in four salts with nearly degenerate d orbitals Fe's Mössbauer splittings were mostly 1.6 to 3 times too large."}, "notes": ["The gradients are for atoms at rest. Vzz is the tensor's principal value of largest size. A coupling is the size of eQVzz/h, for the isotope's tabulated quadrupole moment Q (Stone, IAEA, INDC(NDS)-0833, 2021). A site's number counts its element's sites in the structure's order.", "Spin–orbit coupling is left out, which can move the gradients at and beside W. In our tests it moved some heavy elements' by next to nothing, and Bi's in Bi₂Se₃ by over half.", "We haven't compared a gradient at W with measurement, so the known error doesn't cover it.", "The gradients are those of the magnetic state, whose order, uneven filling of the orbitals or slight distortion can give a site a gradient or an asymmetry that the structure's symmetry forbids. Where it makes a site's atoms differ, the largest is given. An NQR line leaves out the hyperfine field of that order, which would split it.", "The remaining notes are on the crystal's structure and ground state.", "r²SCAN can give a metal moments that are too large, or that the real one lacks, and can choose the wrong order."], "caution": "Some of these results are doubtful; see the notes after them.", "values": {"sites": {"V": {"Vzz_1e21_V_per_m2": -2.66, "asymmetry": 0.8, "isotope": "51V", "quadrupole_coupling_size_MHz": 3.35, "highest_NQR_line_MHz": 0.669}, "W": {"Vzz_1e21_V_per_m2": 14.0, "asymmetry": 0.98}, "As1": {"Vzz_1e21_V_per_m2": -15.6, "asymmetry": 0.56, "Vzz_axis": "at 83° to its shortest bond (to As)", "isotope": "75As", "quadrupole_coupling_size_MHz": 117, "highest_NQR_line_MHz": 61.6}, "As2": {"Vzz_1e21_V_per_m2": 14.9, "asymmetry": 0.92, "Vzz_axis": "along a", "isotope": "75As", "quadrupole_coupling_size_MHz": 112, "highest_NQR_line_MHz": 63.6}, "As3": {"Vzz_1e21_V_per_m2": -5.14, "asymmetry": 0.17, "Vzz_axis": "along c", "isotope": "75As", "quadrupole_coupling_size_MHz": 38.7, "highest_NQR_line_MHz": 19.4}, "As4": {"Vzz_1e21_V_per_m2": -5.5, "asymmetry": 0.22, "Vzz_axis": "along its bonds to As and V", "isotope": "75As", "quadrupole_coupling_size_MHz": 41.3, "highest_NQR_line_MHz": 20.8}}}, "structure": {"cell": {"a": 9.1, "b": 3.322, "c": 7.589, "beta": 119.79}, "sites": [["V", "2a", 0, 0, 0], ["W", "2a", 0.3124, 0, 0.3978], ["As", "2a", 0.0139, 0, 0.6723], ["As", "2a", 0.3042, 0, 0.7362], ["As", "2a", 0.5589, 0, 0.3007], ["As", "2a", 0.7516, 0, 0.0934]], "relaxed_in": "r²SCAN", "starting_structure": "a calculated one from the Open Quantum Materials Database"}, "ground_state": {"method": "r²SCAN", "program": "dft", "energy_above_hull_meV_per_atom": 0, "magnetic_order": "ferromagnetic"}, "notes_on_the_results": {"notes": ["By Löwdin's projections, As1's p orbital along the axis of Vzz holds 1.29 electrons, and the two across it 1.05 each on average; As2's p orbital along the axis of Vzz holds 0.98 electrons, and the two across it 1.23 each on average; As4's p orbital along the axis of Vzz holds 1.23 electrons, and the two across it 1.15 each on average. These counts move charge from anions to cations, so they compare only between sites with like neighbours, and to about 0.03 electron. In our tests such counts followed large changes of a gradient, but not always those of about 10%.", "At V and W, a coarser mesh of k-points may change the gradient by up to a quarter, or by 0.04 × 10²¹ V/m² where it is small.", "Where the asymmetry is near 1, Vzz's sign and axis say little."]}, "run_times": {"this_property": ["r²SCAN single point with electric field gradients, 2 runs (6 atoms, spin-polarised): 1.8 min (1,920 k-points) and 4.8 min (4,320 k-points) on 16 vCPUs (AMD EPYC).", "r²SCAN single point (6 atoms, 1,280 k-points, spin-polarised): 93 s on 16 vCPUs (AMD EPYC).", "Together these used 2.2 vCPU-hours."]}}